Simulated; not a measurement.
{"formula": "Na2SrMnBr6", "space_group": "R3", "property": "effective masses", "method": {"name": "r²SCAN+U+rVV10 without spin–orbit coupling or phonons, as the bare bands' conductivity masses, averaged over each edge's carriers at 300 K", "program": "The DFT code and BoltzTraP2 26.3.1"}, "notes": ["A carrier's mass is the harmonic mean over directions.", "The distance to the next band is the least at one k-point, among the states within 0.1 eV of the edge.", "A density-of-states mass is that of one band with both spins which would hold as many carriers.", "The moments are held in their order, which a real crystal may have lost at 300 K. Another order, even of nearly the same energy, can halve or double a heavy mass.", "These masses can depend strongly on the U, and with the same U two codes differed by a quarter in one of our tests. Real carriers in such a crystal may hop as small polarons, which are left out.", "Coordinates of k are in the reciprocal axes of the conventional cell.", "The remaining notes are on the crystal's structure and ground state.", "In our tests on five chlorides and bromides, the gap in r²SCAN with a U was up to 1.5 eV too narrow.", "r²SCAN+U+rVV10 can choose the wrong magnetic order, or give one to a crystal that really has none."], "caution": "Some of these results are doubtful; see the notes after them.", "structure": {"cell": {"a": 7.258, "c": 19.637}, "sites": [["Na", "3a", 0, 0, 0], ["Na", "3a", 0, 0, 0.4936], ["Sr", "3a", 0, 0, 0.1943], ["Mn", "3a", 0, 0, 0.6892], ["Br", "9b", 0.0069, 0.3623, 0.4277], ["Br", "9b", 0.0369, 0.6608, 0.2684]], "relaxed_in": "r²SCAN+U+rVV10 (U = 1.7 eV on Mn)", "starting_structure": "a calculated one from the Alexandria database"}, "values": {"electron_mass_mₑ": 0.38, "electron_density_of_states_mass_mₑ": 0.23, "effective_density_of_conduction_states_at_300_K_per_cm3": 2.7e+18, "conduction_bottom_at": "Γ", "distance_to_the_next_conduction_band_of_its_spin_eV": 1.67, "distance_to_the_conduction_bottom_of_the_other_spin_eV": 0.23, "hole_mass_mₑ": 6.7, "hole_masses_by_direction_mₑ": {"in the ab plane": 7.1, "along c": 6.0}, "hole_density_of_states_mass_mₑ": 8.9, "effective_density_of_valence_states_at_300_K_per_cm3": 6.6e+20, "valence_top_at": "zone-boundary point k = (0.5, 0, 0.5)", "distance_to_the_next_valence_band_of_its_spin_eV": 0.0, "distance_to_the_valence_top_of_the_other_spin_eV": 0.37}, "ground_state": {"method": "r²SCAN+U+rVV10", "program": "dft", "energy_above_hull_meV_per_atom": 48, "magnetic_order": "ferromagnetic", "kind_of_order_is_decided_in_this_method": false}, "notes_on_the_results": {"notes": ["The remaining notes are on the crystal's structure and ground state.", "The magnetic order is undecided, since the lowest states are too close to rank with confidence. The spins lie 7.3 Å or more apart and hardly couple, so they would be paramagnetic at all but the lowest temperatures.", "The gap depends on the order: in r²SCAN+U+rVV10 and on the same k-points, another state, with opposed spins and no net moment, has a gap that is 0.21 eV wider."], "on_the_method": {"known_error": "We have no test on magnets or on bands as narrow as its holes', whose masses depend strongly on the functional and the U, and whose real carriers often hop as small polarons."}}, "run_times": {"this_property": ["r²SCAN+U+rVV10 single point with band energies, 6 runs (10 atoms, 150 k-points, spin-polarised): from 17 s (bands at 8 k-points) to 59 s (bands at 320 k-points) on 16 vCPUs (Intel Xeon), summing to 3.4 min.", "BoltzTraP2, band interpolation and Boltzmann transport (10 atoms, 13 bands, 356 irreducible k-points): 22 s on 4 vCPUs (Intel Xeon).", "Together these used 55 vCPU-minutes."]}}